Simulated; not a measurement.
{"formula": "AgCuGaF6", "space_group": "C2/c", "property": "a calculation that gave no result", "of": {"calculation": "magnetocrystalline anisotropy", "settings": {"functional": "r2SCAN", "self-consistent": false}}, "method": {"name": "magnetocrystalline anisotropy, for the crystal as relaxed in r²SCAN+U (U = 3 eV on Cu)", "program": "dft"}, "notes": ["The remaining notes are on the crystal's structure and ground state.", "In our tests on five chlorides and bromides, the gap in r²SCAN with a U was up to 1.5 eV too narrow. We have tested no fluoride, whose gap may be several eV too narrow.", "r²SCAN+U can choose the wrong magnetic order, or give one to a crystal that really has none.", "Where Cu is beyond divalent, the gap and the moments can be false: r²SCAN with a U gave both to LaCuO₃, whose films are paramagnetic metals (Wang et al., arXiv:2504.07369, 2025).", "With a U, an order of the d orbitals can distort a crystal far more than it really does."], "caution": "The crystal's structure or ground state is in some doubt; see the notes after the results.", "structure": {"cell": {"a": 5.145, "b": 9.208, "c": 10.294, "beta": 90.77}, "sites": [["Ag", "4a", 0, 0, 0], ["Cu", "4e", 0, 0.3303, 0.25], ["Ga", "4e", 0, 0.6633, 0.25], ["F", "8f", 0.1371, 0.4872, 0.6482], ["F", "8f", 0.1838, 0.1886, 0.653], ["F", "8f", 0.2052, 0.181, 0.1409]], "relaxed_in": "r²SCAN+U (U = 3 eV on Cu)", "starting_structure": "a calculated one from the Alexandria database"}, "ground_state": {"method": "r²SCAN+U", "program": "dft", "energy_above_hull_meV_per_atom": 30, "magnetic_order": "antiferromagnetic", "kind_of_order_is_decided_in_this_method": false}, "notes_on_the_results": {"notes": ["The anisotropy is not settled, since second variation couldn't be solved, and self-consistent runs alone aren't made for an order of so low a symmetry. The finest k-mesh has 75 points, with a smearing of 0.05 eV.", "The remaining notes are on the crystal's structure and ground state.", "The crystal's relaxation began in space group P-31c with 18 atoms in the primitive cell, and didn't keep that symmetry.", "The magnetic order is undecided, since the lowest states are too close to rank with confidence.", "The gap depends on the order: in r²SCAN+U and on the same k-points, another state, with a net moment of 1.0 μB per formula unit, has a gap that is 0.07 eV narrower."]}, "run_times": {"this_calculation": ["r²SCAN single point with force-theorem magnetic anisotropy, stopped by an error (18 atoms, 48 k-points, spin-polarised): 42 s on 16 vCPUs (AMD EPYC).", "r²SCAN single point (18 atoms, 48 k-points, spin-polarised): 72 s on 4 vCPUs (AMD EPYC).", "r²SCAN single point (18 atoms, 75 k-points, spin-polarised): 35 s on 16 vCPUs (AMD EPYC).", "pymatgen, Ewald sums of magnetic dipoles: 1 s on 4 vCPUs (Intel Xeon).", "Together these used 25 vCPU-minutes."]}}